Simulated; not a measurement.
{"formula": "LaMgNi", "space_group": "P-62m", "property": "relaxed structure and formation energy", "method": {"name": "r²SCAN", "program": "dft", "known_error": "On alloys and other crystals with few anions or none in our tests, it missed measured formation enthalpies by 0.05 eV per atom and volumes by 1.5% on average. Its competing phases and elements may have used any of our builds. Put on one zero, their energies agreed within 0.13 meV per atom in nine of ten, but about one magnetic run in fifty ended in another state."}, "notes": ["A learned potential took the relaxation's first steps, and DFT finished it. No distortion of lower symmetry was looked for, except any that an order of spins or orbitals brings, so the crystal may be unstable against one.", "The hull is built from a list of measured and predicted phases of these elements, in the same method. Most of those were relaxed by a learned potential and then loosely by DFT, which in a few left the potential's cell as it was.", "In our tests the cohesive energies of 22 transition metals missed by 0.4 eV per atom on average, and a compound carries its elements' errors in proportion.", "The states at the Fermi level are averaged over about 0.1 eV.", "A label such as Ni1 counts that element's sites, in the structure's order.", "The formation energy is relative to double hcp La, hcp Mg and ferromagnetic fcc Ni."], "structure": {"cell": {"a": 7.62, "c": 3.973}, "sites": [["La", "3f", 0.421, 0, 0], ["Mg", "3g", 0.7697, 0, 0.5], ["Ni", "1a", 0, 0, 0], ["Ni", "2d", "1/3", "2/3", 0.5]], "relaxed_in": "r²SCAN", "before_relaxation": {"source": "a calculated one from the Alexandria database", "space_group": "P-62m", "cell": {"a": 7.61, "c": 4.014}, "sites": [["La", "3f", 0.4184, 0, 0], ["Mg", "3g", 0.7669, 0, 0.5], ["Ni", "1a", 0, 0, 0], ["Ni", "2d", "1/3", "2/3", 0.5]]}}, "values": {"formation_energy_eV_per_atom": -0.218, "energy_above_hull_meV_per_atom": 12, "cohesive_energy_eV_per_atom": 3.65, "band_gap_eV": 0.0, "states_at_fermi_level_per_eV_per_atom": 0.77, "unenhanced_sommerfeld_coefficient_mJ_per_K2_per_mol_of_atoms": 1.81, "density_g_per_cm3": 5.53, "volume_Å3_per_atom": 22.2, "magnetic_order": "none", "dimensions_of_bonding": 3, "is_polar": false, "nearest_neighbours_Å": {"Mg–Ni": 2.65, "La–Ni": 3.02}, "neighbours": {"La": "5 Ni (4 at 3.02 and 1 at 3.21 Å), 6 Mg (2 at 3.32 and 4 at 3.42 Å) and 6 La (4 at 3.95 and 2 at 3.97 Å)", "Mg": "4 Ni (2 at 2.65 and 2 at 3.01 Å, the nearest two 97° apart), 2 Mg at 3.04 Å and 6 La (2 at 3.32 and 4 at 3.42 Å)", "Ni1": "6 Mg at 2.65 Å and 3 La at 3.21 Å", "Ni2": "3 Mg at 3.01 Å and 6 La at 3.02 Å"}, "shortest_distances_of_other_pairs_Å": {"Ni–Ni": 3.97}, "lowest_mixture_of_other_formulas": [{"formula": "La2MgNi2", "space_group": "P4/mbm", "share_of_atoms": 0.556, "formation_energy_eV_per_atom": -0.248, "structure_is_from": "the Materials Project"}, {"formula": "LaMg2Ni", "space_group": "Cmcm", "share_of_atoms": 0.444, "formation_energy_eV_per_atom": -0.208, "structure_is_from": "the Materials Project"}], "energy_above_that_mixture_meV_per_atom": 12}, "notes_on_the_results": {"notes": ["Another structure of this formula, one built by analogy in space group Cmcm, lies 3 meV per atom above the crystal, which counts as a tie, and its volume is about 6% larger.", "The relaxed crystal is itself among the listed phases, one built by analogy with a form of LaMgPd.", "No lower state came from starting with parallel or opposed spins."]}, "run_times": {"relaxation_and_ground_state": ["The learned potential PET-OMat, first guess at the structure, which DFT may not use (9 atoms): 11 s on 4 vCPUs (AMD EPYC).", "r²SCAN single point, 10 runs (9 atoms): from 10 s (250 k-points, light settings) to 29 s (637 k-points) on 4 vCPUs (AMD EPYC), summing to 3.4 min.", "r²SCAN single point, 3 runs (18 atoms, spin-polarised, light settings): from 17 s (5×5×5 k-mesh) to 31 s (162 k-points) on 16 vCPUs (AMD EPYC), summing to 66 s.", "r²SCAN relaxation (9 atoms, 250 k-points, 5 steps): 31 s on 4 vCPUs (AMD EPYC).", "r²SCAN single point with band energies (9 atoms, 250 k-points, bands at 128 k-points): 14 s on 16 vCPUs (AMD EPYC).", "Together these used 38 vCPU-minutes."]}}